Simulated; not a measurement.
{"formula": "Sr16Cu8O16(BO3)(CO3)7", "space_group": "P1", "property": "Bader charges", "method": {"name": "r²SCAN, with Bader's analysis of the density", "program": "our DFT code", "known_error": "In our tests on over 100 crystals, our DFT code's and VASP's mean charges of an element differed by 0.01 e in the median, and by about 0.3 e at most, in perchlorates, where our DFT code's match a calculation with all the electrons."}, "notes": ["Sites are numbered by element in the order of the structure's list, and are given only where an element's atoms differ by 0.05 e or more.", "A Bader charge is not an oxidation state: in a salt it's usually smaller, and in an alloy it also counts how the atoms share the space.", "Our own script averages the atoms' charges, and gives any maximum of the density on a bond between two like atoms of a non-metal or metalloid to those atoms.", "Electrons between the atoms, as in an electride, count as an atom's unless the density has a maximum there.", "The remaining notes are on the crystal's structure and ground state.", "Without a U, r²SCAN can turn an insulating oxide or halide with moments into a metal.", "r²SCAN can give a metal moments that are too large, or that the real one lacks, and can choose the wrong order."], "caution": "The crystal's structure or ground state is in some doubt; see the notes after the results.", "structure": {"cell": {"a": 9.336, "b": 9.282, "c": 10.917, "alpha": 89.91, "beta": 90.08, "gamma": 71.92}, "sites": [["Sr", "1a", 0, 0, 0], ["Sr", "1a", -0.0009, 0.5087, 0.7656], ["Sr", "1a", 0.0159, 0.5203, 0.2466], ["Sr", "1a", 0.238, 0.761, 0.2608], ["Sr", "1a", 0.2332, 0.7367, 0.7501], ["Sr", "1a", 0.2647, 0.261, 0.0179], ["Sr", "1a", 0.2496, 0.2625, 0.4978], ["Sr", "1a", 0.482, 0.5077, -0.0036], ["Sr", "1a", 0.48, 0.4899, 0.5166], ["Sr", "1a", 0.506, 0.0151, 0.2385], ["Sr", "1a", 0.5006, 0.007, 0.7698], ["Sr", "1a", 0.7307, 0.2381, 0.7462], ["Sr", "1a", 0.7337, 0.25, 0.2624], ["Sr", "1a", 0.7491, 0.7588, 0.4968], ["Sr", "1a", 0.7616, 0.7731, 0.0144], ["Sr", "1a", 0.9798, 0.9866, 0.5166], ["Cu", "1a", 0.1142, 0.6232, 0.5056], ["Cu", "1a", 0.1281, 0.6362, 0.0051], ["Cu", "1a", 0.3635, 0.3705, 0.7569], ["Cu", "1a", 0.3773, 0.3879, 0.2566], ["Cu", "1a", 0.6268, 0.1343, 0.005], ["Cu", "1a", 0.6125, 0.1215, 0.505], ["Cu", "1a", 0.877, 0.8875, 0.2563], ["Cu", "1a", 0.865, 0.8722, 0.7565], ["B", "1a", 0.3697, 0.8949, 0.0109], ["C", "1a", 0.1131, 0.1513, 0.2603], ["C", "1a", 0.1105, 0.132, 0.7507], ["C", "1a", 0.3584, 0.883, 0.5063], ["C", "1a", 0.607, 0.6322, 0.7538], ["C", "1a", 0.6216, 0.6382, 0.2566], ["C", "1a", 0.8676, 0.3928, 1.0047], ["C", "1a", 0.858, 0.3831, 0.5086], ["O", "1a", -0.0031, 0.7543, 0.881], ["O", "1a", 0.0528, 0.0218, 0.755], ["O", "1a", 0.0045, 0.1951, 0.1837], ["O", "1a", 0.1198, 0.0484, 0.3406], ["O", "1a", 0.0608, 0.2363, 0.6703], ["O", "1a", 0.2169, 0.2177, 0.2598], ["O", "1a", 0.2131, 0.1362, 0.8273], ["O", "1a", 0.2415, 0.4972, 0.8804], ["O", "1a", 0.2548, 0.5153, 0.1311], ["O", "1a", 0.2499, 0.509, 0.3806], ["O", "1a", 0.2887, 0.7818, 0.5092], ["O", "1a", 0.2354, 0.493, 0.6312], ["O", "1a", 0.2615, 0.9551, 0.0982], ["O", "1a", 0.3603, 0.7843, 0.9306], ["O", "1a", 0.3228, 0.9911, 0.5838], ["O", "1a", 0.4596, 0.8726, 0.4243], ["O", "1a", 0.5024, 0.2639, 0.1319], ["O", "1a", 0.4981, 0.2561, 0.8809], ["O", "1a", 0.4899, 0.9544, 1.0032], ["O", "1a", 0.4869, 0.2456, 0.6314], ["O", "1a", 0.4935, 0.2541, 0.3819], ["O", "1a", 0.5115, 0.6786, 0.1816], ["O", "1a", 0.5605, 0.7368, 0.6732], ["O", "1a", 0.5461, 0.5242, 0.7572], ["O", "1a", 0.7257, 0.704, 0.2515], ["O", "1a", 0.6315, 0.5365, 0.3388], ["O", "1a", 0.7107, 0.6325, 0.8307], ["O", "1a", 0.7439, 1.003, 0.3797], ["O", "1a", 0.7351, -0.0072, 0.6305], ["O", "1a", 0.7551, 0.4292, 0.0775], ["O", "1a", 0.7518, 0.007, 0.8789], ["O", "1a", 0.7594, 0.0169, 0.1308], ["O", "1a", 0.8052, 0.4843, 0.5907], ["O", "1a", 0.8024, 0.2717, 0.5], ["O", "1a", 0.9679, 0.4629, 0.0124], ["O", "1a", 0.8839, 0.2901, 0.9224], ["O", "1a", 0.9822, 0.7412, 0.6313], ["O", "1a", 0.962, 0.3919, 0.4353], ["O", "1a", 0.9946, 0.7555, 0.3815], ["O", "1a", 1.0073, 0.7672, 0.1316]], "relaxed_in": "r²SCAN", "starting_structure": "a calculated one from the Materials Project"}, "values": {"mean_charges_e": {"Sr": 1.63, "Cu": 1.1, "B": 2.4, "C": 2.36, "O": -1.35}, "charges_of_unlike_sites_e": {"O1": -1.27, "O2": -1.36, "O3": -1.36, "O4": -1.36, "O5": -1.36, "O6": -1.36, "O7": -1.36, "O8": -1.27, "O9": -1.28, "O10": -1.28, "O11": -1.36, "O12": -1.28, "O13": -1.62, "O14": -1.61, "O15": -1.36, "O16": -1.36, "O17": -1.28, "O18": -1.27, "O19": -1.6, "O20": -1.28, "O21": -1.27, "O22": -1.36, "O23": -1.36, "O24": -1.36, "O25": -1.36, "O26": -1.36, "O27": -1.36, "O28": -1.27, "O29": -1.28, "O30": -1.36, "O31": -1.27, "O32": -1.28, "O33": -1.36, "O34": -1.36, "O35": -1.36, "O36": -1.36, "O37": -1.28, "O38": -1.36, "O39": -1.28, "O40": -1.28}, "mean_basin_volumes_Å3": {"Sr": 16.2, "Cu": 10.1, "B": 1.5, "C": 2.7, "O": 13.5}}, "ground_state": {"method": "r²SCAN", "program": "our DFT code", "energy_above_hull_meV_per_atom": 22, "magnetic_order": "ferrimagnetic", "kind_of_order_is_decided_in_this_method": false}, "notes_on_the_results": {"notes": ["The remaining notes are on the crystal's structure and ground state.", "The crystal's relaxation moved far from the starting structure."]}, "run_times": {"this_property": ["Our DFT code, r²SCAN single point with Bader charges (72 atoms, 144 k-points, spin-polarised): 28 min on 32 vCPUs (Intel Xeon)."]}}